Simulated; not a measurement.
{"formula": "La2Ag3Zn", "space_group": "Pmm2", "property": "Bader charges", "method": {"name": "r²SCAN, with Bader's analysis of the density", "program": "our DFT code", "known_error": "In our tests on over 100 crystals, our DFT code's and VASP's mean charges of an element differed by 0.01 e in the median, and by about 0.3 e at most, in perchlorates, where our DFT code's match a calculation with all the electrons."}, "notes": ["Sites are numbered by element in the order of the structure's list, and are given only where an element's atoms differ by 0.05 e or more.", "A Bader charge is not an oxidation state: in a salt it's usually smaller, and in an alloy it also counts how the atoms share the space.", "Our own script averages the atoms' charges, and gives any maximum of the density on a bond between two like atoms of a non-metal or metalloid to those atoms.", "Electrons between the atoms, as in an electride, count as an atom's unless the density has a maximum there."], "structure": {"cell": {"a": 3.74, "b": 4.734, "c": 8.207}, "sites": [["La", "1a", 0, 0, 0], ["La", "1b", 0, 0.5, 0.493], ["Ag", "1c", 0.5, 0, 0.3205], ["Ag", "1c", 0.5, 0, 0.6608], ["Ag", "1d", 0.5, 0.5, 0.8409], ["Zn", "1d", 0.5, 0.5, 0.1674]], "relaxed_in": "r²SCAN", "starting_structure": "a calculated one from the Open Quantum Materials Database"}, "values": {"mean_charges_e": {"La": 1.44, "Ag": -0.8, "Zn": -0.48}, "charges_of_unlike_sites_e": {"Ag1": -0.88, "Ag2": -0.75, "Ag3": -0.78}, "mean_basin_volumes_Å3": {"La": 23.7, "Ag": 25.5, "Zn": 21.4}}, "ground_state": {"method": "r²SCAN", "program": "our DFT code", "energy_above_hull_meV_per_atom": 2, "magnetic_order": "none"}, "run_times": {"this_property": ["Our DFT code, r²SCAN single point with Bader charges (6 atoms, 630 k-points): 48 s on 4 vCPUs (AMD EPYC)."]}}